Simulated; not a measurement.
{"material": "P4/nmm HfSiS(001) on Fm-3m Cu(100)", "family": "joints between two conductors", "design": {"substrate": "Cu", "film": "HfSiS", "fit": 1}, "method": "One abrupt interface between two stoichiometric slabs in vacuum, at 0 K, with the film strained to the substrate. Indices are on the axes of each space group's standard setting. Each crystal was relaxed beforehand in r²SCAN+rVV10 in VASP. The learned potential PET-MAD ranked its faces and endings, and with D3 chose the arrangement, and but for magnetic metals and some other magnets set the film's thinning and inner displacements and each slab's far face, which DFT holds as they are. r²SCAN+rVV10 in our DFT code (PAW, 480 eV, dipole correction) relaxed up to 6 Å on each side of the interface, and the same atoms of each slab alone, for up to three pairs of endings. The values are those of the pair with the highest work of separation less the cost of its two cuts, which is the potential's less what the bare slabs gain in DFT.", "check_against_measurements": {"summary": "The works were compared with published values for 30 pairs. The 6 pairs of solid elements, whose values rest on estimated surface energies, were 0.27 J/m² off (root mean square), but the 24 of a metal on a carbide, nitride or boride, mostly measured as liquid drops and then raised by 28% (the median by which the solid metals' calculated surface energies exceed their liquids' measured surface tensions), were 1.3 J/m² too high on average, and their differences hardly beat predicting none (1.15 against 1.26 J/m²). The work functions of 41 faces, nearly all of elements, were 0.31 eV off, and 0.11 eV too low on average. Works between other compounds, and the distance, are unchecked. About a fifth of the library was added after this comparison: most of its magnets, ordered alloys and semimetals, every crystal of over 24 atoms, and those with Pr, Nd or a noble gas.", "properties": {"work of separation": {"bar": "missed, with an error in a change of 1.18 J/m², against a bar of 0.45 and 1.44 for predicting no change", "least_change_taken_as_resolved": "1.45 J/m²"}, "contact potential": {"bar": "missed, with an error in a change of 0.41 eV, against a bar of 0.30 and 0.82 for predicting no change", "least_change_taken_as_resolved": "0.45 eV"}}}, "warnings": ["Nothing tests how far the two crystals would react in time, or whether this interface could be grown. Other faces, endings or oxygen contents can give very different values."], "caution": "Some of these results are doubtful; see the notes after them.", "substrate": {"formula": "Cu", "space_group": "Fm-3m", "lattice_lengths_A": [3.569, 3.569, 3.569], "face": "(100)", "cells_in_the_ending": 1, "outer_planes_before_relaxing": "Cu, Cu at 1.8 Å", "bare_work_function_eV": 4.64}, "film": {"formula": "HfSiS", "space_group": "P4/nmm", "lattice_lengths_A": [3.515, 3.515, 7.999], "face": "(001)", "cells_in_the_ending": 1, "outer_planes_before_relaxing": "S, Hf at 0.9 Å", "on_the_relaxed_bare_face": "each element's outermost atom lies at a depth of 0.0 Å for S, 1.0 Å for Hf and 3.1 Å for Si", "note": "The lattice lengths are the unstrained crystal's, and the bare levels the strained film's.", "bare_work_function_eV": 4.75}, "fit": "1 cell of HfSiS(001) on 2 of Cu(100), with [010] along [001], in 12.7 Å² and 26 atoms; the film is strained by +1.6% and +1.6% in the plane and −0.9% along its normal", "values": {"work_of_separation_J_per_m2": 1.48, "shortest_distance_across_A": 2.35, "contact_potential_eV": 0.11}, "standard_errors": {}, "definitions": {"work_of_separation_J_per_m2": "The energy to part the interface into two relaxed slabs, with the film still strained.", "shortest_distance_across_A": "The shortest distance between an atom of the substrate and one of the film.", "contact_potential_eV": "The film's work function less the substrate's, on the bare faces that join."}, "search": ["the learned potential PET-MAD, with D3's dispersion, relaxed 32 placings, and has a work of separation of 1.72 J/m² for this one", "HfSiS ends, before relaxing and in one cell of its face, in S, Hf at 0.9 Å"], "other_endings": [], "bonding": "shortest distance across 2.35 Å (S–Cu, the film's atom first); contacts within 1.17 times their covalent radii and 0.7 Å of both atoms' shortest: S–Cu 15.7 per nm² at 2.35–2.36 Å", "structure": {"cell_A": [[2.524, 2.524, 0.0], [-2.524, 2.524, 0.0], [0.0, 0.0, 40.32]], "symbols": "Cu Cu Cu Cu Cu Cu Cu Cu Cu Cu Cu Cu Cu Cu S Hf Si Si Hf S S Hf Si Si Hf S", "substrate_atoms": 14, "positions_from_the_learned_potential_A": [[0.0, 5.05, 6.94], [-1.26, 3.78, 8.66], [0.0, 0.0, 10.44], [1.26, 1.26, 12.19], [-0.0, 5.04, 13.94], [1.25, 1.26, 15.7], [0.0, 0.02, 17.45], [0.0, 2.52, 6.94], [1.26, 3.78, 8.66], [0.0, 2.52, 10.44], [1.26, 3.79, 12.19], [-0.0, 2.53, 13.94], [-1.25, 1.26, 15.7], [0.0, 2.5, 17.45], [-0.01, 1.25, 33.38], [-0.01, 3.78, 32.42], [-1.27, 2.51, 30.32], [1.26, 2.52, 30.32], [-0.01, 1.25, 28.2], [-0.01, 3.78, 27.33], [-0.01, 1.25, 25.41], [-0.01, 3.78, 24.54], [-1.27, 2.52, 22.42], [1.26, 2.52, 22.42], [-0.01, 1.25, 20.33], [-0.0, 3.78, 19.41]], "relaxed_positions_A": [[0.0, 5.05, 6.94], [-1.26, 3.78, 8.66], [0.0, 0.0, 10.44], [1.26, 1.26, 12.19], [-0.0, 5.04, 13.95], [1.25, 1.26, 15.74], [-0.0, 0.02, 17.51], [0.0, 2.52, 6.94], [1.26, 3.78, 8.66], [0.0, 2.52, 10.44], [1.26, 3.79, 12.19], [-0.0, 2.53, 13.95], [-1.25, 1.26, 15.74], [-0.0, 2.5, 17.51], [-0.01, 1.26, 33.48], [-0.0, 3.78, 32.53], [-1.27, 2.52, 30.42], [1.26, 2.52, 30.42], [-0.0, 1.26, 28.3], [-0.0, 3.78, 27.43], [-0.0, 1.26, 25.51], [-0.0, 3.78, 24.64], [-1.27, 2.52, 22.51], [1.26, 2.52, 22.51], [-0.0, 1.26, 20.41], [-0.0, 3.78, 19.48]], "largest_force_eV_per_A": 0.011}, "notes_on_the_results": {"warnings": ["HfSiS has few states at its Fermi level, which its faces, strain or doping can therefore move, and it's calculated without spin–orbit coupling."]}, "run_times": ["structure search with the learned potential PET-MAD and D3 (26 atoms): 68 s on 16 vCPUs (AMD EPYC).", "r²SCAN+rVV10 relaxation of a slab in our DFT code, 3 runs (12 to 26 atoms): 19 to 95 s each on 16 vCPUs (AMD EPYC, Intel Xeon).", "r²SCAN+rVV10 single point of a slab in our DFT code, 3 runs (12 to 26 atoms): 22 to 131 s each on 16 vCPUs (AMD EPYC, Intel Xeon)."]}